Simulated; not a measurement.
{"step": "MoO(NH2)Cl* → MoO(HCl)(NH)*", "face": "β-Mo₂N(001)", "about": "Part of a network of reactions for the thermal atomic layer deposition of Mo2N on itself. The slab was cut from the crystal at rev-vdW-DF2's lattice (a = 4.244, c = 7.987 Å), and is 10.3 Å thick, with its lowest 67% of atoms held and Mo and N outermost. In rev-vdW-DF2 it had the lowest surface energy of 12 endings with the film's own formula, of 8 low-index faces that aren't polar, each in its smallest cell. In rev-vdW-DF2's tests of this slab with Cl, CO and an adatom, a finer k-mesh than the energies' moved an energy of adsorption by up to 0.03 eV (1.3%), a wider cell (where the site was the same) by 0.01 eV (0.4%), and more held layers by 0.01 eV (0.6%), where the percentages are of those energies' mean size. In rev-vdW-DF2 3.5% of the bulk crystal's phonon modes are imaginary, down to 125i cm⁻¹, so it may distort, though this slab didn't. By that functional's static energies this ending would take up more N wherever the film is stable, so a lone fragment here binds to a face that would probably be partly covered. Vibrations are taken on a rigid slab, so by the reduced mass the stretch of a bond to one of its N, other than H's, can be a quarter or more too low. The film is taken to be this form of the crystal, though it may grow in another, or be amorphous.", "method": "Plane-wave PAW DFT in our DFT code. rev-vdW-DF2 made the structures and vibrations, from starts that learned potentials proposed, and r²SCAN+rVV10, optB88-vdW and RPBE are single points on those structures. optB88-vdW is close kin to rev-vdW-DF2, so their agreement shows little, and RPBE has no dispersion, so it binds large fragments too weakly. A star marks what is adsorbed. Each fragment is alone in its cell on a clean face, where a film that grows is crowded and rough. Energies are electronic, with no zero-point energy unless they say so. The slab is Mo72N36, with its lowest 72 atoms held, in a cell of 1.08 nm² by 27.5 Å, with a dipole correction. Its k-mesh is 2×2 shifted for structures and 3×3 shifted for energies, which are extrapolated from a Gaussian smearing of 0.2 eV. Each energy had a search for lower electronic states. rev-vdW-DF2's also tested for a magnet, and the other methods have spin only where it found one. Wavenumbers are with the slab held still, so by the reduced mass the stretch of a bond to one of its atoms is too low, by up to about half where that atom is much the lighter. Reactants and products are each at their lowest found, and apart, from runs that aren't among those timed here. Atoms count as bonded within 1.22 times the sum of their covalent radii plus 0.1 Å, and hollows of different stacking aren't told apart.", "search": "The learned potential PET-MAD began 36 scans and 80 guesses with the bonds half made, and refined the lowest, which it also tried at 24 other places. Another learned potential climbed from 32 copies of the lowest tops. DFT tried 2 of the lowest paths, and a lower one may exist. Moves between sites and conformers are taken to be faster than the step. One calculator jumped between all these structures, which is the likely cause of any warning on its trajectory's energy.", "known_errors": ["Against 15 barriers of small molecules on Ru, Rh, Ir and NiAl, derived from measurements (three are those of functionals that match molecular beams, one of them RPBE), the mean absolute error was 0.41 eV (46% of the mean size) in rev-vdW-DF2, 0.50 (55%) in r²SCAN+rVV10, 0.35 (39%) in optB88-vdW and 0.16 (18%) in RPBE. On average rev-vdW-DF2 put the 7 from the gas 0.56 eV (77%) too low, the 5 splittings on the surface 0.29 eV (31%) too low and the 3 recombinations 0.28 eV (22%) too high. In rev-vdW-DF2, 29 differences between them of over 0.2 eV (0.87 on average) were 58% off, and 86% had the right sign. So rev-vdW-DF2 missed our pass mark (0.2 eV and 25%, with differences under 50% off and 85% right in sign). RPBE met it. Trends between faces are barely tested. No measured case had a halogen, a precursor or a large ligand, or was on Mo or a silicide.", "In all 26 whole reactions that were checked against tabulated enthalpies (of metal halides, carbonyls and RuO₄), all four methods put the way from the gaseous precursor to the film too far uphill, by a mean 1.6 to 1.9 eV a molecule (47% to 57% of the mean size). Their spread doesn't show this error, and how it's shared among the steps is unknown.", "A random 162 steps were searched again on PET-MAD alone, about three times as hard and from another seed. In rev-vdW-DF2 its top was over 0.1 eV lower (about 14% of a typical barrier) in 24, and that much higher in 11. Only 10 of the lower ones were converged saddles that lead to the products, and those were at most 0.5 eV lower.", "As a test of the program alone, VASP made r²SCAN+rVV10 single points on the same structures for 1099 steps of smaller fragments without spin. Its barriers differed from our DFT code's by a mean 0.004 eV (0.6% of their mean size), and by at most 0.03."], "outcome": "The top is a saddle that was converged on DFT's forces, with a negative curvature along its mode. DFT relaxations from its two sides gave the structures before and after it. Those could stop at 0.05 eV/Å, so either may be a shelf and no true minimum.", "top_above_the_reactants_eV": {"r²SCAN+rVV10": 3.23, "optB88-vdW": 3.0, "RPBE": 2.72}, "reaction_energy_eV": {"rev-vdW-DF2": 1.85, "r²SCAN+rVV10": 2.04, "optB88-vdW": 1.86, "RPBE": 1.59, "range": "0.45 eV, 25% of their mean size (0.19 eV without RPBE)", "signs": "agree"}, "rates": {"about": "By transition-state theory, at kT/h over the highest in free energy of the top and the two sides, with no tunnelling, diffusion or count of equivalent paths. Where two fragments meet, a constant is per site, and is to be multiplied by both coverages. The adsorbate's atoms vibrate harmonically on a rigid slab, with imaginary modes and those under 50 cm⁻¹ raised to that, which understates the entropy of what is loosely bound.", "°C": [200, 300, 400], "forward": {"rev-vdW-DF2_zero_point_change_to_the_top_eV": -0.19, "rev-vdW-DF2_prefactor_over_the_top_at_300_°C_per_s": "8.0e+13", "log10_rate_constant_per_s": {"rev-vdW-DF2": [-16.1, -10.8, -7.0], "r²SCAN+rVV10": [-18.6, -12.8, -8.8], "optB88-vdW": [-16.2, -10.8, -7.1], "RPBE": [-13.2, -8.4, -5.0], "range": [5.4, 4.4, 3.8], "range_without_RPBE": [2.5, 2.0, 1.8]}}, "backward": {"rev-vdW-DF2_zero_point_change_to_the_top_eV": -0.04, "rev-vdW-DF2_prefactor_over_the_top_at_300_°C_per_s": "4.6e+12", "log10_rate_constant_per_s": {"rev-vdW-DF2": [0.9, 3.0, 4.4], "r²SCAN+rVV10": [0.4, 2.6, 4.1], "optB88-vdW": [1.0, 3.1, 4.5], "RPBE": [1.0, 3.1, 4.5], "range": [0.6, 0.5, 0.4], "range_without_RPBE": [0.6, 0.5, 0.4]}}}, "in_rev-vdW-DF2": {"apart": {"MoO(NH2)Cl*": "Mo to 4 Mo; Cl to 1 Mo; N to 1 Mo; O to 1 Mo", "MoO(HCl)(NH)*": "Mo to 4 Mo; N to 1 Mo; O to 1 Mo"}, "along_the_path": {"before": {"eV_against_the_top_on_the_structures_mesh": -2.86, "parting_N3–H4_Å": 1.03, "forming_Cl2–H4_Å": 3.86, "bonded": "Mo to 4 Mo; Cl to 1 Mo; N to 1 Mo; O to 1 Mo"}, "top": {"eV_against_the_top_on_the_structures_mesh": 0.0, "parting_N3–H4_Å": 2.15, "forming_Cl2–H4_Å": 1.32, "bonded": "Mo to 4 Mo; N to 1 Mo; O to 1 Mo"}, "after": {"eV_against_the_top_on_the_structures_mesh": -0.17, "parting_N3–H4_Å": 3.01, "forming_Cl2–H4_Å": 1.34, "bonded": "Mo to 4 Mo; N to 1 Mo; O to 1 Mo"}}, "at_the_top": {"bonds_to_the_slab_Å": {"Mo1–Mo(s)": [2.64, 2.73, 2.8, 2.95], "N3–Mo(s)": [2.05], "O6–Mo(s)": [2.02]}, "own_bonds_Å": {"Mo1–Cl2": 2.66, "Mo1–N3": 1.96, "Cl2–H4": 1.32, "N3–H5": 1.03, "Mo1–O6": 1.81}, "bader_charge_e": -0.72, "bader_charges_e": {"Mo1": 1.07, "Cl2": -0.32, "N3": -1.19, "H4": 0.33, "H5": 0.33, "O6": -0.94}, "work_function_eV": {"clean": 4.15, "with_it": 3.92}, "d_band_centre_of_the_bonded_atoms_when_clean_eV": -0.3, "largest_move_of_a_slab_atom_Å": 0.17, "wavenumbers_cm-1": "312i 22 59 113 124 130 194 200 271 349 399 426 481 635 704 804 2478 3243", "structure_Å": "Mo1 0.00 0.00 1.64; Cl2 0.73 0.53 4.14; N3 -0.92 1.70 1.90; H4 -0.34 1.28 3.93; H5 -0.61 2.60 2.30; O6 -1.20 -1.36 1.71; Mo(s) 1.66 1.53 -0.27; Mo(s) -1.30 -1.43 -0.30; Mo(s) -1.24 1.54 -0.12; Mo(s) 1.68 -1.29 -0.19"}}, "run_times": ["a search for a fragment's poses with the learned potential PET-MAD (114 atoms): 842 s on 16 vCPUs (AMD EPYC).", "a search for a step's saddles with the learned potential PET-MAD (114 atoms): 5,991 s on 16 vCPUs (Intel Xeon).", "rev-vdW-DF2 search for a saddle and its ends in our DFT code, with the learned potential PET-MAD choosing the steps, 2 runs (114 atoms): 1,623 to 1,669 s each on 16 vCPUs (AMD EPYC, Intel Xeon).", "rev-vdW-DF2 relaxation of a slab in our DFT code (108 atoms): 56 s on 16 vCPUs (AMD EPYC).", "rev-vdW-DF2 single point on a slab in our DFT code, with a search for lower electronic states, 3 runs (108 to 114 atoms): 31 to 1,487 s each on 16 vCPUs (AMD EPYC, Intel Xeon).", "r²SCAN+rVV10 single point on a slab in our DFT code, with a search for lower electronic states, 2 runs (108 to 114 atoms): 227 to 257 s each on 16 vCPUs (AMD EPYC).", "optB88-vdW single point on a slab in our DFT code, with a search for lower electronic states, 2 runs (108 to 114 atoms): 95 to 103 s each on 16 vCPUs (AMD EPYC, Intel Xeon).", "RPBE single point on a slab in our DFT code, with a search for lower electronic states, 2 runs (108 to 114 atoms): 73 to 122 s each on 16 vCPUs (AMD EPYC, Intel Xeon).", "searches for saddles and their ends with a learned potential, and not DFT (114 atoms): 89 s on one shared H100.", "rev-vdW-DF2 force constants of an adsorbate by finite differences in our DFT code (114 atoms): 2,182 s on 16 vCPUs (Intel Xeon)."]}